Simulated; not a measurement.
{"formula": "TiCoSi", "space_group": "Pnma", "property": "magnetic moments under pressure", "method": {"name": "r²SCAN, from cells of slightly less and more volume with the shape and atoms relaxed, at 0 K", "program": "dft", "known_error": "In our tests of r²SCAN on three strongly magnetic metals, the net moment's fall with pressure was within 12% of the measured one in two of them, but three times too small in YFe₂, and in 29 crystals whose d ln m/d ln V was 1 or more, another meta-GGA found no magnetic order in half, and typically differed by a factor of two in the rest."}, "notes": ["The remaining notes are on the crystal's structure and ground state.", "r²SCAN can give a metal moments that are too large, or that the real one lacks, and can choose the wrong order."], "caution": "The crystal's structure or ground state is in some doubt; see the notes after the results.", "structure": {"cell": {"a": 6.064, "b": 3.732, "c": 6.822}, "sites": [["Ti", "4c", 0.0109, 0.25, 0.1922], ["Co", "4c", 0.1498, 0.25, 0.5626], ["Si", "4c", 0.276, 0.25, 0.8856]], "relaxed_in": "r²SCAN", "starting_structure": "a calculated one from the Materials Project"}, "values": {"log_moment_slope_with_log_volume": 2.99, "hydrostatic_bulk_modulus_GPa": 184}, "ground_state": {"method": "r²SCAN", "program": "dft", "energy_above_hull_meV_per_atom": 0, "magnetic_order": "ferromagnetic"}, "notes_on_the_results": {"notes": ["With 2% less and more volume (steps of 0.02 in ln V), and the shape and atoms relaxed, in the same magnetic order, the pressure changes by +3.86 and −3.52 GPa, which is a bulk modulus of 184 GPa. Each 1% of volume changes a by 0.37%, b by 0.40% and c by 0.24%.", "The integral of the spin density's size, which is 0.36 μB per atom, changes by −6.10% when squeezed and by +5.85% when stretched, so d ln m/d ln V is 2.99. The net moment changes by −0.035 and +0.029 μB per formula unit.", "The remaining notes are on the crystal's structure and ground state.", "Learned potentials relaxed some other structures of this formula and put them higher, and DFT didn't calculate them, so one may still be lower."]}, "run_times": {"this_property": ["r²SCAN relaxation in a fixed cell, 6 runs (12 atoms, 588 k-points, spin-polarised): from 22 s (2 steps) to 49 s (4 steps) on 16 vCPUs (AMD EPYC), summing to 3.6 min."]}}